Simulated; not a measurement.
{"formula": "Sc2Rh5B4", "space_group": "Fmmm", "property": "electric field gradients and quadrupole couplings", "method": {"name": "r²SCAN", "program": "dft", "known_error": "In our tests on 74 crystals, 83 quadrupole couplings of various elements lay typically 10% from the measured ones, and within 25% four times in five, though small ones can be far off."}, "notes": ["The gradients are for atoms at rest. Vzz is the tensor's principal value of largest size. A coupling is the size of eQVzz/h, for the isotope's tabulated quadrupole moment Q (Stone, IAEA, INDC(NDS)-0833, 2021). A site's number counts its element's sites in the structure's order."], "caution": "Some of these results are doubtful; see the notes after them.", "structure": {"cell": {"a": 5.348, "b": 9.396, "c": 11.193}, "sites": [["Sc", "8i", 0, 0, 0.3604], ["Rh", "4a", 0, 0, 0], ["Rh", "8e", 0.25, 0.25, 0], ["Rh", "8f", 0.25, 0.25, 0.25], ["B", "16m", 0, 0.1504, 0.1362]], "relaxed_in": "r²SCAN", "starting_structure": "a calculated one from the Alexandria database"}, "values": {"sites": {"Sc": {"Vzz_1e21_V_per_m2": -2.03, "asymmetry": 0.83, "isotope": "45Sc", "quadrupole_coupling_size_MHz": 10.8, "highest_NQR_line_MHz": 2.14}, "Rh1": {"Vzz_1e21_V_per_m2": 7.08, "asymmetry": 0.13}, "Rh2": {"Vzz_1e21_V_per_m2": -4.39, "asymmetry": 0.4}, "Rh3": {"Vzz_1e21_V_per_m2": -4.77, "asymmetry": 0.36}, "B": {"Vzz_1e21_V_per_m2": 0.93, "asymmetry": 0.89, "Vzz_axis": "at 88° to its shortest bond (to Rh)", "isotope": "11B", "quadrupole_coupling_size_MHz": 0.91, "highest_NQR_line_MHz": 0.511}}}, "ground_state": {"method": "r²SCAN", "program": "dft", "energy_above_hull_meV_per_atom": 47, "magnetic_order": "none"}, "notes_on_the_results": {"notes": ["By Löwdin's projections, B's p orbital along the axis of Vzz holds 0.80 electrons, and the two across it 0.89 each on average. These counts move charge from anions to cations, so they compare only between sites with like neighbours, and to about 0.03 electron. In our tests an imbalance of under 0.2 electron followed the gradient poorly.", "At Sc, Rh1, Rh2 and Rh3, a coarser mesh of k-points may change the gradient by up to a quarter, or by 0.04 × 10²¹ V/m² where it is small.", "Where the asymmetry is near 1, Vzz's sign and axis say little."]}, "run_times": {"this_property": ["r²SCAN single point with electric field gradients, 2 runs (11 atoms): 10 s (9×9×9 k-mesh) and 27 s (1,372 k-points) on 16 vCPUs (Intel Xeon).", "r²SCAN single point (11 atoms, 9×9×9 k-mesh): 12 s on 16 vCPUs (Intel Xeon).", "Together these used 13 vCPU-minutes."]}}